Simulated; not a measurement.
{"formula": "Hg3Se2Br2", "space_group": "C2/m", "property": "relaxed structure and ground state", "method": {"name": "B3LYP", "program": "dft", "in_general": "The crystal is relaxed with density functional theory in a plane-wave PAW code, using B3LYP, a hybrid functional that was fitted to molecules, with a fifth of exact exchange, with spin. DFT starts from a learned potential's guess (PET-MAD or PET-OMat) where that lies near the starting structure, and from the starting structure too where the guess goes far. A few collinear magnetic orders are tried wherever a moment survives, and the relaxation keeps the starting symmetry unless such an order lowers it. All this is at 0 K, for perfectly ordered crystals, without zero-point energy, spin–orbit coupling, a Hubbard U or long-range dispersion forces. Here r²SCAN relaxes each crystal first and searches its magnetic orders. B3LYP then relaxes it again on a coarser k-mesh, and its energy is corrected to the usual mesh by the change that r²SCAN shows between the two. In HSE06, where we tested it, that leaves an error of about 2 meV per atom in an insulator, and up to 20 in a metal. Where both functionals give a crystal no moments and a gap of over 0.15 eV, and r²SCAN shows that the coarser mesh displaces its structure, that is corrected in the same way."}, "structure": {"cell": {"a": 20.092, "b": 9.852, "c": 9.755, "beta": 90.54}, "sites": [["Hg", "4e", 0.25, 0.25, 0], ["Hg", "4g", 0, 0.2178, 0], ["Hg", "4i", 0.2124, 0, 0.2949], ["Hg", "4i", 0.464, 0, 0.7432], ["Hg", "8j", 0.1237, 0.2632, 0.7071], ["Se", "8j", 0.0018, 0.2431, 0.2596], ["Se", "8j", 0.2504, 0.2529, 0.2591], ["Br", "4i", 0.125, 0, 0.5071], ["Br", "4i", 0.1237, 0, 1.0252], ["Br", "4i", 0.3773, 0, 0.4991], ["Br", "4i", 0.3752, 0, -0.0259]], "relaxed_in": "B3LYP", "starting_structure": "a measured one from the Crystallography Open Database", "before_relaxation": {"space_group": "C2/m", "cell": {"a": 17.529, "b": 9.408, "c": 9.775, "beta": 90.49}, "sites": [["Hg", "4e", 0.25, 0.25, 0], ["Hg", "4g", 0, 0.2354, 0], ["Hg", "4i", 0.227, 0, 0.2855], ["Hg", "4i", 0.4751, 0, 0.7295], ["Hg", "8j", 0.124, 0.2236, 0.7012], ["Se", "8j", 0.0182, 0.2355, 0.2549], ["Se", "8j", 0.2347, 0.264, 0.254], ["Br", "4i", 0.1176, 0, 0.51], ["Br", "4i", 0.1259, 0, 0.9776], ["Br", "4i", 0.3757, 0, 0.4783], ["Br", "4i", 0.3769, 0, 0.025]]}}, "values": {"volume_Å3_per_atom": 34.48, "density_g_per_cm3": 6.33, "formation_energy_eV_per_atom": -0.372, "band_gap_eV": 2.73, "least_direct_gap_eV": 2.82, "magnetic_order": "none"}, "measured": ["The calculation began from the structure of COD 1532891 (Journal of Alloys and Compounds 365, 121, 2004)."], "notes_on_the_results": {"notes": ["Relaxed Hg₃Se₂Br₂: space group C2/m, 28 atoms in the primitive cell, 34.48 Å³ per atom, 6.33 g/cm³", "Neighbours: Hg1 has 2 Se at 2.53 Å (180° apart) and 4 Br (2 at 3.53 and 2 at 3.55 Å). Hg2 and Hg5 have 2 Se at 2.54 to 2.55 Å (163 to 169° apart) and 2 Br at 3.08 to 3.29 Å [HgSe₂Br₂, with angles of 89 to 169°; more Br from 3.75 Å]. Hg3 has 2 Se at 2.63 Å and 2 Br at 2.73 and 3.16 Å [HgSe₂Br₂, with angles of 93, 106, 107 and 143°]. Hg4 has 2 Se at 2.62 Å (150° apart) and 2 Br at 2.89 and 2.94 Å [HgSe₂Br₂, with angles of 98, 100, 105 and 150°]. Se1 and Se2 have 3 Hg at 2.53 to 2.63 Å. Br1 has 3 Hg (1 at 2.73 and 2 at 3.25 Å). Br2 has 5 Hg (1 at 3.16, 2 at 3.29 and 2 at 3.55 Å). Br3 has 3 Hg (1 at 2.94 and 2 at 3.08 Å). Br4 has 1 Hg at 2.89 Å. The shortest Hg–Hg distance is 3.81 Å.", "Formation energy: −0.372 eV per atom, from solid Hg (space group R-3m), trigonal Se (space group P3_121) and solid Br₂ (space group Cmce).", "Magnetism: no moments.", "r²SCAN had relaxed the crystal to 30.21 Å³ per atom.", "Band gap (B3LYP): 2.73 eV, indirect, from the zone-boundary point k = (1, 0, 0) to Γ. The least direct gap is 2.82 eV, at Γ. On this structure r²SCAN's gap is 1.90 eV, and its least direct gap is 1.97 eV. Here k is in the reciprocal axes of the conventional cell."]}, "run_times": {"this_calculation": ["r²SCAN single point, 2 runs (28 atoms): 19 s (48 k-points) and 27 s (18 k-points, spin-polarised) on 16 vCPUs (AMD EPYC).", "r²SCAN single point (28 atoms, 6 k-points): 17 s on 4 vCPUs (AMD EPYC).", "r²SCAN relaxation, 2 runs (28 atoms): 28 s (50 k-points, 2 steps) and 47 s (18 k-points, 8 steps) on 16 vCPUs (AMD EPYC).", "B3LYP relaxation, 2 runs (28 atoms): 45 s (6 k-points, 2 steps) and 3.6 min (9 k-points, 14 steps) on 32 vCPUs (AMD EPYC).", "r²SCAN single point with band energies, 2 runs (28 atoms, 15 k-points): 24 s (bands at 50 k-points) and 39 s (bands at 10 k-points) on 16 vCPUs.", "B3LYP single point with band energies (28 atoms, 9 k-points, bands at 1 k-point): 68 s on 32 vCPUs (Intel Xeon).", "Together these used 3.8 vCPU-hours."]}}